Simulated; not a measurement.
{"formula": "GaCrSnO6", "space_group": "P4_2nm", "property": "plasma frequency and Fermi velocity", "method": {"name": "r²SCAN+U (U = 1 eV on Cr)", "program": "The DFT code and BoltzTraP2 26.3.1", "known_error": "In our tests on 28 metals, its plasma frequencies missed the measured ones by 13% in the median and were mostly too high, most of all in the magnets Fe and FeSn, at 1.7 and 2.6 times the measured."}, "notes": ["BoltzTraP2 interpolated the bands from 264 irreducible k-points. The sums over the Fermi surface are at 300 K, without spin–orbit coupling. The plasma frequency is Drude's, unscreened. All electrons are taken to have one mean free path λ, which isn't calculated. Correlations that make electrons heavier are left out.", "These figures depend on the U, and this method can leave a real Mott insulator metallic.", "These are the figures of the magnetic order that is given, and can change much with that order.", "The remaining notes are on the crystal's structure and ground state.", "r²SCAN+U can choose the wrong magnetic order, or give one to a crystal that really has none."], "caution": "Some of these results are doubtful; see the notes after them.", "values": {"plasma_frequency_eV": 0.23, "rms_fermi_velocity_1e5_m_per_s": 1.02, "resistivity_times_mean_free_path_1e-16_ohm_m2": 953, "lowest_plasma_frequency_eV": 0.23, "highest_plasma_frequency_eV": 0.24, "resistivity_times_mean_free_path_along_best_axis_1e-16_ohm_m2": 883, "resistivity_times_mean_free_path_along_worst_axis_1e-16_ohm_m2": 993, "spin_polarisation_of_current_percent": 100}, "structure": {"cell": {"a": 4.545, "c": 9.075}, "sites": [["Ga", "2a", 0, 0, 0], ["Cr", "2a", 0, 0, 0.3328], ["Sn", "2a", 0, 0, 0.6663], ["O", "4c", 0.1851, 0.1851, 0.1726], ["O", "4c", 0.1962, 0.1962, 0.4874], ["O", "4c", 0.2119, 0.2119, 0.8376]], "relaxed_in": "r²SCAN+U (U = 1 eV on Cr)", "starting_structure": "a calculated one from the Alexandria database"}, "ground_state": {"method": "r²SCAN+U", "program": "dft", "energy_above_hull_meV_per_atom": 123, "magnetic_order": "ferromagnetic", "kind_of_order_is_decided_in_this_method": false}, "notes_on_the_results": {"notes": ["The plasma frequency is 0.23 eV in the ab plane and 0.24 along c, with a root mean square of 0.23.", "The resistivity times λ is 993 × 10⁻¹⁶ Ω m² in the ab plane and 883 along c, with a harmonic mean of 953.", "The mean plasma frequency is 0.23 eV for the majority spin and 0.00 eV for the minority spin, which add in squares. In these sums the two spins have 0.02 and 0.00 states per eV and atom. With one relaxation time, the current's spin polarisation is 100%, in favour of the majority spin.", "In this method it has few carriers, whose number rests on a slight overlap of the bands, so these figures are only rough.", "The remaining notes are on the crystal's structure and ground state.", "The magnetic order is undecided, since the lowest states are too close to rank with confidence.", "The crystal comes out as a metal with its U, which suits insulators: a U favours moments, and an order of charges or orbitals that would open a gap can be missed."]}, "run_times": {"this_property": ["r²SCAN+U single point with band energies, 5 runs (18 atoms, 512 k-points, spin-polarised): from 32 s (bands at 50 k-points) to 77 s (bands at 320 k-points) on 16 vCPUs (AMD EPYC), summing to 4.7 min.", "BoltzTraP2, band interpolation and Boltzmann transport, 3 runs (18 atoms, 5 bands): from 2 s (264 irreducible k-points) to 4 s (108 irreducible k-points) on 4 vCPUs (Intel Xeon), summing to 9 s.", "Together these used 76 vCPU-minutes."]}}